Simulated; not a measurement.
{"formula": "KCu2VBr8", "space_group": "P-1", "property": "relaxed structure and formation energy", "method": {"name": "r²SCAN+rVV10", "program": "dft"}, "notes": ["A learned potential took the relaxation's first steps, and DFT finished it. No distortion of lower symmetry was looked for, except any that an order of spins or orbitals brings, so the crystal may be unstable against one.", "The hull is built from a list of measured and predicted phases of these elements, in the same method. Most of those were relaxed by a learned potential and then loosely by DFT, which in a few left the potential's cell as it was.", "In our tests the cohesive energies of 22 transition metals missed by 0.4 eV per atom on average, and a compound carries its elements' errors in proportion.", "A label such as Br1 counts that element's sites, in the structure's order.", "Our list of phases has no other structure of this formula, so none was compared.", "r²SCAN binds monovalent Cu in halides too weakly against divalent Cu and the metal, by 0.3 to 0.5 eV for each Cu atom in our tests against measurement. So it makes the real CuCl, CuBr and CuI unstable, and halides with less Cu too stable.", "Its gap is called direct or indirect in the zone of the magnetic cell, which is twice as large as the crystal's primitive cell and folds its bands.", "Without a U, the gap in r²SCAN+rVV10 of a compound with moments on an open d shell can be several times too narrow.", "r²SCAN+rVV10 can choose the wrong magnetic order, or give one to a crystal that really has none."], "values": {"formation_energy_eV_per_atom": -0.868, "energy_above_hull_meV_per_atom": 64, "cohesive_energy_eV_per_atom": 3.03, "band_gap_eV": 0.18, "gap_is_direct": false, "least_direct_gap_eV": 0.23, "density_g_per_cm3": 4.22, "volume_Å3_per_atom": 28.11, "magnetic_order": "antiferromagnetic", "kind_of_order_is_decided_in_this_method": true, "net_moment_μB_per_formula_unit": 0.0, "dimensions_of_bonding": 3, "is_polar": false, "nearest_neighbours_Å": {"Cu–Br": 2.37, "V–Br": 2.4, "K–Br": 3.25}, "neighbours": {"K": "8 Br at 3.25 to 3.77 Å [2 more Br at 4.21 Å]", "Cu": "4 Br (2 at 2.37, 1 at 2.42 and 1 at 2.52 Å) [CuBr₄, with angles of 95 to 142°]", "V": "6 Br (2 at 2.40, 2 at 2.52 and 2 at 2.55 Å) [VBr₆ octahedron]", "Br1": "1 Cu at 2.52 Å, 1 V at 2.55 Å (Cu–Br–V 118°) and 1 K at 3.40 Å", "Br2": "1 V at 2.40 Å and 1 K at 3.25 Å", "Br3": "1 Cu at 2.37 Å and 1 V at 2.52 Å (Cu–Br–V 108°)", "Br4": "2 Cu at 2.37 and 2.42 Å (85° apart) and 2 K at 3.35 and 3.77 Å"}, "shortest_distances_of_other_pairs_Å": {"Cu–Cu": 3.24, "Cu–V": 3.95}, "lowest_mixture_of_other_formulas": [{"formula": "CuBr2", "space_group": "C2/m", "share_of_atoms": 0.5, "formation_energy_eV_per_atom": -0.422, "structure_is_from": "the Materials Project"}, {"formula": "K3V2Br9", "space_group": "P6_3/m", "share_of_atoms": 0.389, "formation_energy_eV_per_atom": -1.522, "structure_is_by_analogy": true}, {"formula": "VBr3", "space_group": "R-3", "share_of_atoms": 0.111, "formation_energy_eV_per_atom": -1.164, "structure_is_by_analogy": true}], "energy_above_that_mixture_meV_per_atom": 64}, "structure": {"cell": {"a": 6.322, "b": 6.695, "c": 8.559, "alpha": 71.24, "beta": 80.27, "gamma": 83.26}, "sites": [["K", "1a", 0, 0, 0], ["Cu", "2i", 0.4665, 0.5284, 0.8105], ["V", "1g", 0, 0.5, 0.5], ["Br", "2i", 0.0798, 0.513, 0.7789], ["Br", "2i", 0.1545, 0.8345, 0.3668], ["Br", "2i", 0.3587, 0.3018, 0.4597], ["Br", "2i", 0.5004, 0.7764, 0.9565]], "relaxed_in": "r²SCAN+rVV10", "before_relaxation": {"source": "a calculated one from the Alexandria database", "space_group": "P-1", "cell": {"a": 6.484, "b": 7.137, "c": 8.762, "alpha": 71.17, "beta": 82.41, "gamma": 86.12}, "sites": [["K", "1a", 0, 0, 0], ["Cu", "2i", 0.4701, 0.5278, 0.816], ["V", "1g", 0, 0.5, 0.5], ["Br", "2i", 0.1014, 0.4909, 0.7735], ["Br", "2i", 0.1555, 0.8213, 0.376], ["Br", "2i", 0.339, 0.3267, 0.4447], ["Br", "2i", 0.4822, 0.77, 0.9605]]}}, "notes_on_the_results": {"notes": ["Through its 4 Br, Cu shares an edge with 1 Cu, and corners with 2 V. Through its 6 Br, V shares corners with 4 Cu. That count leaves out K.", "The formation energy is relative to bcc K, fcc Cu, bcc V and solid Br₂."], "on_the_method": {"known_error": "On compounds with a large volume per atom in our tests, it missed measured formation enthalpies by 0.06 eV per atom and volumes by 1.7% on average. Its competing phases and elements may have used any of our builds. Put on one zero, their energies agreed within 0.13 meV per atom in nine of ten, but about one magnetic run in fifty ended in another state."}}, "run_times": {"relaxation_and_ground_state": ["The learned potential PET-OMat, first guess at the structure, which DFT may not use (12 atoms): 6 s on 4 vCPUs (AMD EPYC).", "r²SCAN+rVV10 single point, 33 runs: from 6 s (12 atoms, 32 k-points, spin-polarised) to 1.8 min (24 atoms, 144 k-points, spin-polarised) on 16 vCPUs, summing to 15 min.", "r²SCAN+rVV10 relaxation, 4 runs (spin-polarised): from 25 s (12 atoms, 120 k-points, 2 steps) to 5.1 min (24 atoms, 144 k-points, 7 steps) on 16 vCPUs, summing to 9.5 min.", "r²SCAN+rVV10 single point (12 atoms, 60 k-points, spin-polarised, light settings): 1.9 min on 16 vCPUs (AMD EPYC).", "r²SCAN+rVV10 single point with band energies, 2 runs (24 atoms, 144 k-points, spin-polarised): 54 s (bands at 29 k-points) and 2.7 min (bands at 100 k-points) on 16 vCPUs.", "Together these used 8.1 vCPU-hours."]}}